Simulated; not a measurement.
{"formula": "Ag2MgMnCl6", "space_group": "R3", "property": "magnetic ground state among collinear orders", "method": {"name": "r²SCAN+U (U = 1.7 eV on Mn)", "program": "dft", "known_error": "On oxides and halides with a U in our tests, it told rightly whether a magnet has a net moment or is an antiferromagnet in 158 of 184, missed measured ordered moments by 0.3 μB on average, and gave an order to 10 of 11 that really have none. Its competing phases and elements may have used any of our builds. Put on one zero, their energies agreed within 0.13 meV per atom in nine of ten, but about one magnetic run in fifty ended in another state."}, "notes": ["The moments are spins alone, and a site's is that within a sphere whose radius is about 0.4 of its atom's shortest bond.", "In our tests on five chlorides and bromides, the gap in r²SCAN with a U was up to 1.5 eV too narrow."], "caution": "Some of these results are doubtful; see the notes after them.", "values": {"magnetic_order": "antiferromagnetic", "kind_of_order_is_decided_in_this_method": true, "net_moment_μB_per_formula_unit": 0.0, "site_moments_μB": {"Mn": [4.5, -4.5]}, "list_of_orders": [{"order": "the ground state's order (spins opposed in 2/3 of the Mn–Mn pairs at 6.65 Å and 2/3 at 6.94 Å)", "energy_meV_per_magnetic_atom": -0.9}, {"order": "spins opposed in none of the Mn–Mn pairs at 6.65 Å and all at 6.94 Å", "energy_meV_per_magnetic_atom": -0.8}, {"order": "spins opposed in 2/3 of the Mn–Mn pairs at 6.65 Å and 1/3 at 6.94 Å", "energy_meV_per_magnetic_atom": -0.6}, {"order": "parallel spins", "energy_meV_per_magnetic_atom": 0}]}, "structure": {"cell": {"a": 6.648, "c": 17.331}, "sites": [["Ag", "3a", 0, 0, 0], ["Ag", "3a", 0, 0, 0.4983], ["Mg", "3a", 0, 0, 0.7158], ["Mn", "3a", 0, 0, 0.2164], ["Cl", "9b", 0.0479, 0.3369, 0.7943], ["Cl", "9b", 0.0503, 0.7074, 0.2951]], "relaxed_in": "r²SCAN+U (U = 1.7 eV on Mn)", "starting_structure": "a calculated one from the Alexandria database"}, "ground_state": {"method": "r²SCAN+U", "program": "dft", "energy_above_hull_meV_per_atom": 26}, "notes_on_the_results": {"notes": ["By their coarse meshes of k-points, the list's energies can be several meV off.", "The lowest orders that were compared lie within 1 meV per magnetic atom of each other, so in this method the crystal would order only below about 10 K, if at all, unless other pairs of spins couple more strongly.", "Spins are opposed in 2/3 of the Mn–Mn pairs at 6.65 Å and in 2/3 at 6.94 Å. The spins form alternating (012) layers, 4.8 Å apart. With its spins parallel, the net moment is 5.00 μB per formula unit, which counts the spin outside the spheres too.", "This is the lowest state found from four collinear starts. The list's distances and energies, per Mn, are from rougher runs with fewer k-points, on the structure relaxed from parallel spins. With the full k-points, and relaxed only where that promised a gain, this state lies 0.9 meV per Mn below parallel spins. Relaxing this order promised next to no gain, so its structure is the one to which the parallel start relaxed."]}}